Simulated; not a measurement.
{"formula": "LiInSe2", "space_group": "I-42d", "property": "Seebeck coefficient against doping and temperature", "of": {"carriers": "holes"}, "method": {"name": "Boltzmann equation at a constant relaxation time, on r²SCAN's bands with spin–orbit coupling and without rVV10", "program": "The DFT code and BoltzTraP2 26.3.1", "known_error": "In our only tests with gaps over 1 eV in r²SCAN, on three oxides and TiCoSb, whose gaps reach 2.2 eV, it fell short of all 14 measured coefficients, typically by a third."}, "notes": ["BoltzTraP2 interpolated the bands from 84 k-points that symmetry leaves distinct, and misses further points near the edges by about 1 meV.", "Each mass is that of one parabolic band with as many holes and the same conductivity or Seebeck coefficient.", "The values without an axis are for grains of all orientations side by side.", "While one sign of carrier conducts, the coefficient depends on how the relaxation time changes with energy, and not on its length. The second set of values has scattering in proportion to the density of states, which in doped crystals missed measurements by more, nearly always falling short, and sometimes had the wrong sign.", "Doping only moves the Fermi level in the static crystal's bands, which is crude at 10²¹ per cm³. Phonon drag and polarons are left out, and whether the crystal can be so doped or so heated isn't calculated.", "The remaining notes are on the crystal's structure and ground state.", "The gap in r²SCAN+rVV10 is typically 20 to 30% too narrow, by our tests."], "caution": "Some of these results are doubtful; see the notes after them.", "structure": {"cell": {"a": 5.948, "c": 11.687}, "sites": [["Li", "4a", 0, 0, 0], ["In", "4b", 0, 0, 0.5], ["Se", "8d", 0.241, 0.25, 0.125]], "relaxed_in": "r²SCAN+rVV10", "starting_structure": "a calculated one from the Materials Project"}, "values": {"net_doping_per_cm3": [1e+18, 1e+19, 1e+20, 1e+21], "seebeck_coefficient_microvolt_per_K": {"300 K": [524, 332, 168, 57], "600 K": [648, 451, 262, 109], "900 K": [713, 515, 321, 148]}, "seebeck_coefficient_with_scattering_by_density_of_states_microvolt_per_K": {"300 K": [408, 221, 93, 21], "600 K": [547, 351, 174, 49], "900 K": [621, 423, 233, 77]}, "seebeck_coefficient_by_axis_microvolt_per_K": {"a": {"300 K": [534, 340, 170, 57], "600 K": [650, 452, 262, 108], "900 K": [713, 515, 320, 146]}, "c": {"300 K": [508, 318, 165, 58], "600 K": [645, 448, 261, 111], "900 K": [715, 517, 323, 152]}}, "conductivity_over_relaxation_time_1e18_per_ohm_m_s": {"300 K": [0.029, 0.29, 2.7, 23], "600 K": [0.026, 0.26, 2.5, 22], "900 K": [0.023, 0.23, 2.3, 20]}, "conductivity_over_relaxation_time_by_axis_1e18_per_ohm_m_s": {"a": {"300 K": [0.028, 0.28, 2.7, 23], "600 K": [0.025, 0.25, 2.5, 22], "900 K": [0.023, 0.23, 2.2, 20]}, "c": {"300 K": [0.033, 0.32, 2.8, 24], "600 K": [0.027, 0.27, 2.6, 23], "900 K": [0.024, 0.24, 2.3, 21]}}, "fermi_level_below_the_valence_band_top_eV": {"300 K": [-0.08, -0.02, 0.06, 0.22], "600 K": [-0.24, -0.12, 0.01, 0.2], "900 K": [-0.43, -0.25, -0.06, 0.17]}, "conductivity_mass_in_electron_masses": {"300 K": [0.96, 0.97, 1.0, 1.2], "600 K": [1.1, 1.1, 1.1, 1.3], "900 K": [1.2, 1.2, 1.2, 1.4]}, "seebeck_mass_in_electron_masses": {"300 K": [1.3, 1.3, 1.6, 1.9], "600 K": [1.7, 1.7, 1.7, 2.0], "900 K": [1.8, 1.8, 1.9, 2.0]}, "highest_power_factor_over_relaxation_time_1e10_W_per_m_K2_s": {"300 K": 8.7, "600 K": 26, "900 K": 44}, "doping_at_that_power_factor_per_cm3": {"300 K": 3e+20, "600 K": 7e+20, "900 K": 1e+21}, "seebeck_coefficient_at_that_power_factor_microvolt_per_K": {"300 K": 106, "600 K": 125, "900 K": 148}, "gap_of_these_bands_eV": 2.05}, "ground_state": {"method": "r²SCAN+rVV10", "program": "dft", "energy_above_hull_meV_per_atom": 0, "magnetic_order": "none"}, "notes_on_the_results": {"notes": ["The bands have a gap of 2.05 eV, against a gap of 2.16 eV without spin–orbit coupling.", "Within 0.3 eV of their top, the valence bands have maxima at Γ (one valley) and at Γ (one valley, 0.05 eV lower).", "The highest power factor is sought among the dopings of 10¹⁷ to 10²¹ per cm³ that give the coefficient the carriers' own sign, and leave the Fermi level within 0.5 eV of the gap. At 900 K it is still rising at one of those limits."]}, "run_times": {"this_property": ["r²SCAN single point, 2 runs (8 atoms): 6 s (75 k-points) and 12 s (200 k-points) on 4 vCPUs.", "r²SCAN single point with band energies, 2 runs (8 atoms, 75 k-points): 8 s (bands at 3 k-points) and 16 s (bands at 49 k-points) on 4 vCPUs (AMD EPYC).", "r²SCAN+SOC single point with band energies, 3 runs (8 atoms, 75 k-points): from 8 s (bands at 27 k-points) to 17 s (bands at 56 k-points) on 16 vCPUs (Intel Xeon), summing to 34 s.", "BoltzTraP2, band interpolation and Boltzmann transport (8 atoms, 14 bands, 84 irreducible k-points): 7 s on 4 vCPUs (Intel Xeon).", "BoltzTraP2, band interpolation and search for valleys (8 atoms, 14 bands, 84 irreducible k-points): 3 s on 4 vCPUs (Intel Xeon).", "Together these used 13 vCPU-minutes."]}}